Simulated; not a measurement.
{"formula": "BaLaAgTe3", "space_group": "Cmcm", "property": "relaxed structure and formation energy", "method": {"name": "r²SCAN+rVV10", "program": "dft", "known_error": "On compounds with a large volume per atom in our tests, it missed measured formation enthalpies by 0.06 eV per atom and volumes by 1.7% on average. Its competing phases and elements may have used one too. Put on one zero, their energies agreed within 0.13 meV per atom in nine of ten, but about one magnetic run in fifty ended in another state."}, "notes": ["A learned potential took the relaxation's first steps, and DFT finished it. No distortion of lower symmetry was looked for, except any that an order of spins or orbitals brings, so the crystal may be unstable against one.", "The values with spin–orbit coupling rest on a further run, with no atom moved. All the others leave it out.", "The hull is built from a list of measured and predicted phases of these elements, in the same method. Most of those were relaxed by a learned potential and then loosely by DFT, which in a few left the potential's cell as it was.", "In our tests the cohesive energies of 22 transition metals missed by 0.4 eV per atom on average, and a compound carries its elements' errors in proportion.", "A label such as Te1 counts that element's sites, in the structure's order.", "Our list of phases has no other structure of this formula, so none was compared.", "r²SCAN+rVV10 puts Cu's and Ag's filled d levels too high, so such a compound's gap is typically 0.6 to 1.1 eV too narrow, and can close.", "With spin–orbit coupling a gap in r²SCAN+rVV10 is usually too narrow, so it needn't be nearer the real one than the gap without."], "structure": {"cell": {"a": 4.611, "b": 15.068, "c": 11.797}, "sites": [["Ag", "4c", 0, 0.4708, 0.25], ["Ba", "4c", 0, 0.7529, 0.25], ["La", "4a", 0, 0, 0], ["Te", "4c", 0, 0.0816, 0.25], ["Te", "8f", 0, 0.357, 0.0612]], "relaxed_in": "r²SCAN+rVV10", "before_relaxation": {"source": "a calculated one from the Alexandria database", "space_group": "Cmcm", "cell": {"a": 4.644, "b": 15.277, "c": 11.897}, "sites": [["Ag", "4c", 0, 0.4719, 0.25], ["Ba", "4c", 0, 0.7541, 0.25], ["La", "4a", 0, 0, 0], ["Te", "4c", 0, 0.0821, 0.25], ["Te", "8f", 0, 0.3587, 0.0613]]}}, "values": {"formation_energy_eV_per_atom": -1.561, "energy_above_hull_meV_per_atom": 0, "cohesive_energy_eV_per_atom": 4.42, "band_gap_eV": 1.29, "gap_is_direct": false, "least_direct_gap_eV": 1.56, "density_g_per_cm3": 6.22, "volume_Å3_per_atom": 34.15, "magnetic_order": "none", "formation_energy_with_spin_orbit_eV_per_atom": -1.554, "band_gap_with_spin_orbit_eV": 1.07, "least_direct_gap_with_spin_orbit_eV": 1.4, "dimensions_of_bonding": 3, "is_polar": false, "nearest_neighbours_Å": {"Ag–Te": 2.81, "La–Te": 3.2, "Ba–Te": 3.46}, "neighbours": {"Ag": "4 Te (2 at 2.81 and 2 at 2.85 Å) and 4 La at 3.77 Å [AgTe₄ tetrahedron, angles 105 to 111°]", "Ba": "8 Te (2 at 3.46, 4 at 3.57 and 2 at 4.03 Å) and 2 Ag at 4.01 Å", "La": "6 Te (2 at 3.20 and 4 at 3.24 Å) and 4 Ag at 3.77 Å [LaTe₆ octahedron]", "Te1": "2 Ag at 2.85 Å (108° apart), 2 La at 3.20 Å and 2 Ba at 3.46 Å", "Te2": "1 Ag at 2.81 Å, 2 La at 3.24 Å and 3 Ba (2 at 3.57 and 1 at 4.03 Å)"}, "lowest_mixture_of_other_formulas": [{"formula": "La6Te11", "space_group": "C222", "share_of_atoms": 0.472, "formation_energy_eV_per_atom": -1.717, "structure_is_from": "our own calculations"}, {"formula": "BaTe", "space_group": "Fm-3m", "share_of_atoms": 0.278, "formation_energy_eV_per_atom": -2.114, "structure_is_from": "the Materials Project"}, {"formula": "BaAg2Te2", "space_group": "Pnma", "share_of_atoms": 0.139, "formation_energy_eV_per_atom": -0.917, "structure_is_from": "the Materials Project"}, {"formula": "Ag", "share_of_atoms": 0.111}], "energy_above_that_mixture_meV_per_atom": -35}, "notes_on_the_results": {"notes": ["Through its 4 Te, Ag shares edges with 3 Ba and 4 La, and corners with 2 Ag (Ag–Te–Ag 108°) and 4 Ba. Through its 8 Te, Ba shares faces with 2 Ba, edges with 3 Ag, 4 Ba and 6 La, and corners with 4 Ag and 4 La. Through its 6 Te, La shares edges with 4 Ag, 6 Ba and 2 La, and corners with 4 Ba and 2 La (La–Te–La 135°).", "The formation energy is relative to fcc Ag, bcc Ba, double hcp La and trigonal Te.", "The relaxed crystal is itself among the listed phases, one built by analogy with a form of BaYAgTe₃.", "No moments survive from a start with parallel spins.", "The band gap is indirect, from Γ to the zone-boundary point k = (0, 1, 0). The least direct gap lies at the zone-boundary point k = (0, 1, 0). Here k is in the reciprocal axes of the conventional cell."]}, "run_times": {"relaxation_and_ground_state": ["The learned potential PET-MAD, first guess at the structure, which DFT may not use (12 atoms): 14 s on 4 vCPUs (AMD EPYC).", "r²SCAN+rVV10 single point, 3 runs (12 atoms): from 12 s (20 k-points) to 21 s (96 k-points) on 4 vCPUs (AMD EPYC), summing to 52 s.", "r²SCAN+rVV10 relaxation (12 atoms, 24 k-points, 5 steps): 34 s on 4 vCPUs (AMD EPYC).", "r²SCAN+rVV10 single point with band energies (12 atoms, 24 k-points, bands at 49 k-points): 13 s on 16 vCPUs (AMD EPYC).", "r²SCAN+rVV10 single point with band energies (12 atoms, 24 k-points, bands at 8 k-points): 17 s on 4 vCPUs (AMD EPYC).", "r²SCAN+rVV10+SOC single point with band energies, 2 runs (12 atoms, 20 k-points): 18 s (bands at 10 k-points) and 40 s (with a search for the band edges over many further k-points) on 16 vCPUs (AMD EPYC).", "Together these used 27 vCPU-minutes."]}}